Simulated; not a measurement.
{"fragment": "SiCl", "formula": "SiCl", "covered_by": "Si*, 9 in the cell, or 7.3 a nm²", "face": "tetragonal MoSi₂(112)", "about": "Part of a network of reactions for the thermal atomic layer deposition of MoSi2 on itself. The slab was cut from the crystal at rev-vdW-DF2's lattice (a = 3.215, c = 7.867 Å), and is 8.3 Å thick, with its lowest 57% of atoms held and Si outermost. In rev-vdW-DF2 it had the lowest surface energy of 19 endings of 9 low-index faces that aren't polar, each in its smallest cell, at chemical potentials midway between those of the film's equilibria with its two neighbouring solids. In rev-vdW-DF2's tests of this slab with Cl, CO and an adatom, a finer k-mesh than the energies' moved an energy of adsorption by up to 0.02 eV (1.8%), a wider cell (where the site was the same) by 0.03 eV (2.3%), and more held layers by 0.09 eV (7.4%), where the percentages are of those energies' mean size. Its outer atoms shift off their symmetric places, in patterns that lie within 0.02 eV a cell of one another. The film is taken to be this form of the crystal, though it may grow in another, or be amorphous.", "method": "Plane-wave PAW DFT in our DFT code. rev-vdW-DF2 made the structures and vibrations, from starts that learned potentials proposed, and r²SCAN+rVV10, optB88-vdW and RPBE are single points on those structures. optB88-vdW is close kin to rev-vdW-DF2, so their agreement shows little. RPBE has no dispersion, so it binds large fragments too weakly, to the slab and to each other. A star marks what is adsorbed. Energies are electronic, with no zero-point energy unless they say so. PET-MAD ran with D3 dispersion. The slab is Mo24Si60, with its lowest 48 atoms held, in a cell of 1.24 nm² by 25 Å, with a dipole correction. Its k-mesh is 2×2 shifted for structures and 3×3 for energies, which are extrapolated from a Gaussian smearing of 0.2 eV. Each energy had a search for lower electronic states. rev-vdW-DF2's also tested for a magnet, and the other methods have spin only where it found one. In a bond or a structure the slab's atoms are marked (s) and the layer's (l), and z is from the slab's highest atom under the layer alone. Atoms count as bonded within 1.22 times the sum of their covalent radii plus 0.1 Å, and hollows of different stacking aren't told apart. Wavenumbers are with the slab held still, so by the reduced mass the stretch of a bond to one of its atoms is too low, by up to about half where that atom is much the lighter. The layer is held still too, so the stretch of a heavy atom's bond to one of its light atoms can be several times too low. The layer serves as the surface. Its atoms stay near their places in the lowest arrangement found in which all touch the slab, and none of the slab's moves by over about 1.8 Å. Each energy is taken against that layer alone. Whatever the equation names is added to the whole layer. Whether such a layer would form, or last at a process's temperature, isn't tested here.", "the_layer_alone_in_rev-vdW-DF2": {"copies_by_their_bonds": {"Si to 1 Mo and 3 Si": 4, "Si to 1 Mo and 1 Si": 2, "Si to 1 Mo and 2 Si": 2, "Si to 2 Mo and 5 Si": 1}, "contacts_of_bonding_length_between_copies": {"Si–Si": 6}, "it_rebuilds_the_face": "It moves atoms of the slab by up to about 1.8 Å."}, "known_errors": ["Against 9 binding energies of H, O and small molecules on Ru, Rh and Ir, derived from measurements, the mean absolute error was 0.33 eV (29% of the mean size) in rev-vdW-DF2, 0.49 (43%) in r²SCAN+rVV10, 0.33 (29%) in optB88-vdW and 0.29 (25%) in RPBE. In rev-vdW-DF2, all of them were too strong. RPBE's error is mostly that of NH₃ and two alkanes, which it binds too weakly or not at all. In rev-vdW-DF2, 7 differences between them of over 0.2 eV (0.61 on average) were 25% off, and 100% had the right sign. So rev-vdW-DF2 missed our pass mark (0.2 eV and 25%, with differences under 50% off and 85% right in sign). Trends between faces are barely tested. No measured case had a halogen, a precursor or a large ligand, or was on Mo or a compound.", "That check is of clean faces. Among spectators only two values were checked, water's binding among O on Ru and CO's barrier to burning among O on Rh (with 0.44 of a layer, against the measured 0.5), and the mean absolute error was 0.18 eV (20% of the mean size) in rev-vdW-DF2, 0.33 (37%) in r²SCAN+rVV10, 0.18 (21%) in optB88-vdW and 0.27 (30%) in RPBE. These are too few for a pass.", "A lower arrangement may exist. A fragment that is no step's reactant has seldom had such a start.", "Of 161 random states and tops on covered faces, a search twice as long from another seed found one lower by over 0.1 eV for 29 (18%), by 1.12 eV at most, and only a higher one for 25. It found one for 1 of the 2 that had none.", "In 14 random cases with no spin in the narrower cells, VASP's r²SCAN+rVV10 gave the saddles' heights over their two ends within 0.008 eV of this program's on average (1.0% of their mean size), and 0.04 eV at worst."], "search": "The learned potential PET-MAD relaxed 40 starts, and then 16 changes to the lowest. Another learned potential relaxed the lowest again, with more starts. DFT relaxed 2 of the proposed structures.", "reaction": "SiH4(g) + HCl(g) → SiCl* + 2.5 H2(g)", "its_energy_eV": {"covered": {"rev-vdW-DF2": -1.03, "r²SCAN+rVV10": -1.13, "optB88-vdW": -1.03, "RPBE": -0.59, "range": "0.54 eV, 57% of their mean size (0.10 eV without RPBE)", "signs": "agree"}, "clean": {"rev-vdW-DF2": -1.1, "r²SCAN+rVV10": -1.13, "optB88-vdW": -0.98, "RPBE": -0.62}}, "rise_from_the_clean_face_eV": {"rev-vdW-DF2": 0.07, "r²SCAN+rVV10": 0.0, "optB88-vdW": -0.05, "RPBE": 0.03, "range": "0.12 eV, of values near zero (0.12 eV without RPBE)", "signs": "differ"}, "in_rev-vdW-DF2": {"bonded": "Si to 3 Si", "bonded_on_the_clean_face": "Si to 1 Mo and 4 Si", "bonds_to_the_slab_Å": {"Si1–Si(l)": [2.32, 2.34, 2.43]}, "own_bonds_Å": {"Si1–Cl2": 2.08}, "bader_charge_e": -0.07, "bader_charges_e": {"Si1": 0.67, "Cl2": -0.74}, "work_function_eV": {"the_layer_alone": 4.62, "with_it": 4.69}, "wavenumbers_cm-1": "55 57 183 274 319 534", "structure_Å": "Si1 0.00 0.00 1.67; Cl2 0.29 -0.48 3.67; Si(l) -1.94 0.47 0.47; Si(l) 0.30 -1.67 -0.07; Si(l) 0.76 1.81 0.39"}, "doubts": ["Some of these results are doubtful; see the notes after them."], "notes_on_the_results": {"doubts": ["SiCl* moves an atom of the slab or the layer by 1.12 Å, so it doesn't simply lie on the face as that was cut.", "SiCl* on the clean face moves distant atoms of the slab by up to 0.44 Å, so its energy may include a change of the face itself."]}, "run_times": ["a search for a fragment's layers with the learned potential PET-MAD (113 atoms): 2,237 s on 16 vCPUs (AMD EPYC).", "anneals by molecular dynamics, and relaxations with a learned potential, and not DFT (93 atoms): 83 s on one shared H100.", "relaxations with a learned potential, and not DFT, 2 runs (93 to 95 atoms): 1 to 8 s each on one shared H100.", "rev-vdW-DF2 relaxation of a slab in our DFT code, 7 runs (93 to 95 atoms): 57 to 175 s each on 16 vCPUs (AMD EPYC, Intel Xeon).", "rev-vdW-DF2 single point on a slab in our DFT code, with a search for lower electronic states, 5 runs (93 to 95 atoms): 17 to 282 s each on 16 vCPUs (AMD EPYC, Intel Xeon).", "a search for a fragment's poses with the learned potential PET-MAD (95 atoms): 152 s on 16 vCPUs (AMD EPYC).", "r²SCAN+rVV10 single point on a slab in our DFT code, with a search for lower electronic states, 3 runs (93 to 95 atoms): 89 to 180 s each on 16 vCPUs (AMD EPYC, Intel Xeon).", "optB88-vdW single point on a slab in our DFT code, with a search for lower electronic states, 3 runs (93 to 95 atoms): 36 to 92 s each on 16 vCPUs (AMD EPYC, Intel Xeon).", "RPBE single point on a slab in our DFT code, with a search for lower electronic states, 3 runs (93 to 95 atoms): 24 to 38 s each on 16 vCPUs (AMD EPYC, Intel Xeon).", "rev-vdW-DF2 force constants of an adsorbate by finite differences in our DFT code (95 atoms): 266 s on 16 vCPUs (AMD EPYC)."]}